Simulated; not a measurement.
{"formula": "Ca4AlSn3", "space_group": "Pmm2", "property": "electric field gradients and quadrupole couplings", "method": {"name": "r²SCAN", "program": "dft", "known_error": "In our tests on 74 crystals, 83 quadrupole couplings of various elements lay typically 10% from the measured ones, and within 25% four times in five, though small ones can be far off."}, "notes": ["The gradients are for atoms at rest. Vzz is the tensor's principal value of largest size. A coupling is the size of eQVzz/h, for the isotope's tabulated quadrupole moment Q (Stone, IAEA, INDC(NDS)-0833, 2021). A site's number counts its element's sites in the structure's order.", "Spin–orbit coupling is left out, which can move the gradients at and beside Sn. In our tests it moved some heavy elements' by next to nothing, and Bi's in Bi₂Se₃ by over half."], "caution": "Some of these results are doubtful; see the notes after them.", "structure": {"cell": {"a": 4.39, "b": 4.761, "c": 11.439}, "sites": [["Ca", "1a", 0, 0, 0], ["Ca", "1b", 0, 0.5, 0.4942], ["Ca", "1c", 0.5, 0, 0.7245], ["Ca", "1d", 0.5, 0.5, 0.2276], ["Al", "1a", 0, 0, 0.2868], ["Sn", "1b", 0, 0.5, 0.7783], ["Sn", "1c", 0.5, 0, 0.4372], ["Sn", "1d", 0.5, 0.5, 0.944]], "relaxed_in": "r²SCAN", "starting_structure": "a guess, made by putting other elements into a known structure and scaling its cell"}, "values": {"sites": {"Ca1": {"Vzz_1e21_V_per_m2": 0.87, "asymmetry": 0.2, "isotope": "43Ca", "quadrupole_coupling_size_MHz": 0.858, "highest_NQR_line_MHz": 0.183}, "Ca2": {"Vzz_1e21_V_per_m2": -0.43, "asymmetry": 0.96, "isotope": "43Ca", "quadrupole_coupling_size_MHz": 0.426, "highest_NQR_line_MHz": 0.082}, "Ca3": {"Vzz_1e21_V_per_m2": 0.77, "asymmetry": 0.29, "isotope": "43Ca", "quadrupole_coupling_size_MHz": 0.756, "highest_NQR_line_MHz": 0.161}, "Ca4": {"Vzz_1e21_V_per_m2": -1.01, "asymmetry": 0.44, "isotope": "43Ca", "quadrupole_coupling_size_MHz": 0.995, "highest_NQR_line_MHz": 0.209}, "Al": {"Vzz_1e21_V_per_m2": 0.86, "asymmetry": 0.95, "Vzz_axis": "along a", "isotope": "27Al", "quadrupole_coupling_size_MHz": 3.05, "highest_NQR_line_MHz": 0.812}, "Sn1": {"Vzz_1e21_V_per_m2": -17.2, "asymmetry": 0.52}, "Sn2": {"Vzz_1e21_V_per_m2": -4.51, "asymmetry": 0.93}, "Sn3": {"Vzz_1e21_V_per_m2": -17.4, "asymmetry": 0.54}}}, "ground_state": {"method": "r²SCAN", "program": "dft", "energy_above_hull_meV_per_atom": 23, "magnetic_order": "none"}, "notes_on_the_results": {"notes": ["By Löwdin's projections, Al's p orbital along the axis of Vzz holds 0.69 electrons, and the two across it 0.93 each on average. These counts move charge from anions to cations, so they compare only between sites with like neighbours, and to about 0.03 electron. In our tests such counts followed large changes of a gradient, but not always those of about 10%.", "At Ca1, Ca2, Ca3, Ca4, Sn1, Sn2 and Sn3, a coarser mesh of k-points may change the gradient by up to a quarter, or by 0.04 × 10²¹ V/m² where it is small.", "Where the asymmetry is near 1, Vzz's sign and axis say little."]}, "run_times": {"this_property": ["r²SCAN single point with electric field gradients, 2 runs (8 atoms): 13 s (1,560 k-points) and 30 s (792 k-points) on 16 vCPUs.", "r²SCAN single point (8 atoms, 384 k-points): 74 s on 4 vCPUs (Intel Xeon).", "Together these used 16 vCPU-minutes."]}}